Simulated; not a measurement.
{"formula": "Ge8Te7Se", "space_group": "R3m", "property": "point defect", "of": {"defect": "Se on Ge's site", "site": ["Ge", "3a", 0, 0, 0.4993]}, "method": {"name": "r²SCAN+rVV10 supercell at one k-point, searched from several starting structures in PBEsol, corrected for its size, and set against HSE06's band edges, with the energies from a larger supercell of 128 atoms at four k-points", "program": "VASP 6.6.1, with our DFT code for the band edges and the permittivity, and pydefect 0.10.1 for the correction", "known_error": "This sort of defect wasn't checked systematically, but donors' levels deeper than 0.1 eV were 0.4 eV from measured ones on average, and anion vacancies' 0.6 eV; formation energies were 0.5 eV off for Schottky and Frenkel pairs, nearly all in halides, and a like calculation of neutral oxygen vacancies was 0.8 eV off; those tests had no larger supercell."}, "notes": ["Only the nearest neighbours are listed, so longer bonds may be left out."], "caution": "Some of these results are doubtful; see the notes after them.", "structure": {"cell": {"a": 8.284, "c": 21.624}, "sites": [["Ge", "3a", 0, 0, 0], ["Ge", "3a", 0, 0, 0.4993], ["Ge", "9b", 0.1585, 0.8415, 0.8318], ["Ge", "9b", 0.1654, 0.8346, 0.334], ["Te", "3a", 0, 0, 0.2663], ["Te", "9b", 0.1665, 0.8335, 0.0991], ["Te", "9b", 0.1666, 0.8334, 0.5991], ["Se", "3a", 0, 0, 0.7716]], "relaxed_in": "r²SCAN+rVV10", "starting_structure": "an ordered model of a disordered alloy, made by putting other elements into a structure from the Materials Project or the Crystallography Open Database and relaxing it with the learned potential PET-OMat"}, "values": {"host_band_gap_eV": 0.62, "stable_charges": null, "transition_levels": [{"charges": "0/-2", "above_valence_band_eV": null, "below_conduction_band_eV": null}], "formation_energy_with_fermi_level_at_valence_band_top_eV": {"0": 1.42, "-2": 1.66}, "formation_energy_with_fermi_level_in_mid_gap_eV": 1.04, "growth_for_these_energies": {"favours_the_defect": "most", "chemical_potentials_from_elements_at_0_K_eV": {"Se": -0.42, "Ge": -0.07}, "in_equilibrium_with": ["the phases into which the crystal would decompose, in its place", "solid GeTe from Alexandria", "solid GeSe₂ from the Materials Project"]}, "opposite_growth": {"chemical_potentials_from_elements_at_0_K_eV": {"Se": -0.48, "Ge": 0.0}, "in_equilibrium_with": ["the phases into which the crystal would decompose, in its place", "elemental Ge", "solid GeTe from Alexandria"], "adds_to_formation_energy_eV": 0.13}}, "ground_state": {"method": "r²SCAN+rVV10", "program": "our DFT code", "energy_above_hull_meV_per_atom": 37, "magnetic_order": "none"}, "notes_on_the_results": {"notes": ["Charges from +2 to −2 were calculated, in a supercell of 64 atoms whose images lie 12.0 Å apart. There, at one mean-value k-point, away from Γ, VASP relaxed 22 defect structures with PBEsol, and then, with r²SCAN+rVV10, the best at each charge that the defect held. A relaxation stops, often at its first step in the second functional, once it is predicted to gain under 4 meV more in the first or 8 meV in the second, and that gain is counted. One that runs out of steps may have up to 50 meV left. The size correction (after Kumagai and Oba) uses a static permittivity of 32 to 88 by axis, from our DFT code's perturbation theory with r²SCAN. That functional gives this crystal a direct gap of only 0.50 eV, so the permittivity is a rough one, from a coarse k-mesh that avoids the points of high symmetry. Of three sites it is on the one that is lowest at a charge of +2, by 0.05 and 0.13 eV in PBEsol. Its other charges were started only there, and on another site its levels may differ. Of the four sites that Ge has, only three were calculated.", "Aligned by the mean electrostatic potential, HSE06's valence-band top lies 0.08 eV below r²SCAN+rVV10's, and its conduction-band bottom 0.11 eV above r²SCAN+rVV10's, whose gap is 0.43 eV with the supercell's settings. These values leave out spin–orbit coupling, which narrows the ground state's gap by 0.08 eV. Unless it is said below, a deep level stays put while those edges move, so its depth changes by that edge's shift.", "With r²SCAN+rVV10, VASP also relaxed the states that the first supercell counted, and that come within 1 eV of being stable, in a larger supercell, of 128 atoms whose images lie 16.6 Å apart, and corrected them likewise. That changed their energies by +0.08 eV at 0, +0.04 eV at −1 and +0.13 eV at −2. Those relaxations had one k-point, and the energies are from a last single point on a shifted 2×2×2 mesh, which is four k-points. In the first supercell the perfect crystal's atoms relaxed by 0.11 Å (root mean square) from the structure that gives its band edges, and in the larger by only 0.01 Å. So the first move is taken to be an artefact of that cell's one k-point, and those changes include undoing it. The search for the defect's site and structures, and for the charges that it holds, was made in the first cell, so a lower site or state may have been missed, and the bond lengths that are given here are rough. The results include those changes, while the structures and the energy of any state that wasn't run there are the first cell's. Counting from the valence-band top, the first cell alone gave (0/−2) at 0.10 eV. Not all of that is settled. A still larger cell might move the formation energy by up to as much again, either way.", "The structure changes from the first supercell to the larger, by about 0.3 Å at a charge of −1 and 0.3 Å at a charge of −2. That is partly because the crystal's own move is undone. The energy at such a charge is the larger cell's, while any structure that is described for it is the first cell's, which a larger crystal may not have.", "At a charge of 0, it has 3 Te at 2.64 to 3.28 Å, where Ge had 6 Te at 2.80 to 3.22 Å, and lies 0.4 Å off the site. At a charge of −2, it has 1 Te at 2.54 Å and 2 Ge at 2.64 Å, where Ge had 6 Te at 2.80 to 3.22 Å, and lies 1.7 Å off the site, and one Te atom has moved 0.8 Å away from the defect's site.", "These energies put the crystal 37 meV per atom above its competing phases of other formulas, so it is taken as level with them, which narrows the chemical potentials' range or fixes them.", "States at a charge of +2 and +1 aren't counted, since a carrier is too loosely held for this method to be trusted on its energy. An uncounted state may lie as low as the counted ones. That leaves the list of stable charges and the level (0/−2) unsettled.", "By a count of its electrons it could be a donor, but no run at a positive charge gave a state that is counted. r²SCAN's valence band lies above HSE06's, and may cover a donor level. So any level near that band may be wrong, and a positive charge may be stable.", "These numbers aren't settled, and are only for information. The charges that came out stable are 0 and −2. Counted from the valence-band top, the runs put the level (0/−2) at 0.12 eV.", "The remaining notes are on the crystal's structure and ground state.", "In r²SCAN+rVV10, a gap as narrow as this crystal's is often half the real one, or less."]}, "run_times": {"this_property": ["Our DFT code, r²SCAN single point (16 atoms, 3×3×3 k-mesh): 13 s on 4 vCPUs (Intel Xeon 6975P-C).", "Our DFT code, r²SCAN single point (16 atoms, 98 k-points): 8 s on 16 vCPUs (AMD EPYC).", "Our DFT code, r²SCAN single point with band energies (16 atoms, 4×4×4 k-mesh, bands at 51 k-points): 17 s on 16 vCPUs (AMD EPYC).", "Our DFT code, r²SCAN single point with band energies, 4 runs (16 atoms, 4×4×4 k-mesh): from 19 s (bands at 4 k-points) to 55 s (bands at 25 k-points) on 4 vCPUs (Intel Xeon), summing to 2.6 min.", "Our DFT code, HSE06 single point with band energies (16 atoms, 50 k-points, bands at 3 k-points): 10 min on 16 vCPUs (Intel Xeon).", "Our DFT code, r²SCAN DFPT permittivity and Born charges with their ground state (16 atoms, 25 k-points): 45 min on 4 vCPUs (Intel Xeon Platinum 8488C).", "Our DFT code, r²SCAN DFPT Γ-point phonons with their ground state (16 atoms, 25 k-points): 39 min on 16 vCPUs (Intel Xeon).", "pydefect, finite-size charge corrections, 23 runs: 2 to 5 s each on 4 vCPUs, summing to 67 s.", "Its runs, timed or not, include those on the perfect crystal, and any on an element, but not those behind its hull of competing phases."]}}